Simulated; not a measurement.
{"formula": "In4Sn3O12", "space_group": "P1", "property": "electric field gradients and quadrupole couplings", "method": {"name": "r²SCAN", "program": "dft", "known_error": "In our tests on 74 crystals, 83 quadrupole couplings of various elements lay typically 10% from the measured ones, and within 25% four times in five, though small ones can be far off."}, "notes": ["The gradients are for atoms at rest. Vzz is the tensor's principal value of largest size. A coupling is the size of eQVzz/h, for the isotope's tabulated quadrupole moment Q (Stone, IAEA, INDC(NDS)-0833, 2021). A site's number counts its element's sites in the structure's order.", "Spin–orbit coupling is left out, which can move the gradients at and beside In and Sn. In our tests it moved some heavy elements' by next to nothing, and Bi's in Bi₂Se₃ by over half.", "The remaining notes are on the crystal's structure and ground state.", "The gap of an oxide of Zn, Cd, In or tetravalent Sn in r²SCAN is often half the real one."], "caution": "Some of these results are doubtful; see the notes after them.", "structure": {"cell": {"a": 6.184, "b": 6.242, "c": 6.273, "alpha": 99.47, "beta": 99.46, "gamma": 99.46}, "sites": [["In", "1a", 0, 0, 0], ["In", "1a", 0.0924, 0.5525, 0.2547], ["In", "1a", 0.5343, 0.2897, 0.18], ["In", "1a", 0.7058, 0.8153, 0.4666], ["Sn", "1a", 0.2558, 0.0831, 0.5444], ["Sn", "1a", 0.3968, 0.6902, 0.8627], ["Sn", "1a", 0.7922, 0.3746, 0.7243], ["O", "1a", 0.0781, 0.5859, 0.9063], ["O", "1a", 0.2159, 0.2647, 0.294], ["O", "1a", 0.3022, 0.7595, 0.5544], ["O", "1a", 0.3403, 0.0032, 0.9568], ["O", "1a", 0.4521, 0.373, 0.7511], ["O", "1a", 0.478, 0.6252, 0.1739], ["O", "1a", 0.574, 0.105, 0.4609], ["O", "1a", 0.7147, 0.7684, 0.8058], ["O", "1a", 0.8106, 0.2736, 0.0248], ["O", "1a", 0.8144, 0.4975, 0.4479], ["O", "1a", 0.9856, 0.1179, 0.6822], ["O", "1a", 0.9841, 0.8667, 0.2874]], "relaxed_in": "r²SCAN", "starting_structure": "a calculated one from the Materials Project"}, "values": {"sites": {"In1": {"Vzz_1e21_V_per_m2": 8.83, "asymmetry": 0.27, "Vzz_axis": "at 86° to its shortest bond (to O)", "isotope": "115In", "quadrupole_coupling_size_MHz": 165, "highest_NQR_line_MHz": 27.3}, "In2": {"Vzz_1e21_V_per_m2": 10.4, "asymmetry": 0.76, "Vzz_axis": "at 87° to its shortest bond (to O)", "isotope": "115In", "quadrupole_coupling_size_MHz": 194, "highest_NQR_line_MHz": 30.8}, "In3": {"Vzz_1e21_V_per_m2": 10.9, "asymmetry": 0.33, "Vzz_axis": "at 86° to its shortest bond (to O)", "isotope": "115In", "quadrupole_coupling_size_MHz": 203, "highest_NQR_line_MHz": 33.5}, "In4": {"Vzz_1e21_V_per_m2": 9.24, "asymmetry": 0.61, "Vzz_axis": "at 88° to its shortest bond (to O)", "isotope": "115In", "quadrupole_coupling_size_MHz": 172, "highest_NQR_line_MHz": 27.9}, "Sn1": {"Vzz_1e21_V_per_m2": 10.0, "asymmetry": 0.39}, "Sn2": {"Vzz_1e21_V_per_m2": 6.93, "asymmetry": 0.25}, "Sn3": {"Vzz_1e21_V_per_m2": 14.2, "asymmetry": 0.59}, "O1": {"Vzz_1e21_V_per_m2": -7.15, "asymmetry": 0.66, "isotope": "17O", "quadrupole_coupling_size_MHz": 4.42, "highest_NQR_line_MHz": 1.24}, "O2": {"Vzz_1e21_V_per_m2": 4.9, "asymmetry": 0.71, "isotope": "17O", "quadrupole_coupling_size_MHz": 3.03, "highest_NQR_line_MHz": 0.841}, "O3": {"Vzz_1e21_V_per_m2": -6.8, "asymmetry": 0.68, "isotope": "17O", "quadrupole_coupling_size_MHz": 4.21, "highest_NQR_line_MHz": 1.17}, "O4": {"Vzz_1e21_V_per_m2": -5.33, "asymmetry": 0.56, "isotope": "17O", "quadrupole_coupling_size_MHz": 3.3, "highest_NQR_line_MHz": 0.94}, "O5": {"Vzz_1e21_V_per_m2": -8.32, "asymmetry": 0.11, "isotope": "17O", "quadrupole_coupling_size_MHz": 5.15, "highest_NQR_line_MHz": 1.54}, "O6": {"Vzz_1e21_V_per_m2": -4.6, "asymmetry": 0.78, "isotope": "17O", "quadrupole_coupling_size_MHz": 2.85, "highest_NQR_line_MHz": 0.78}, "O7": {"Vzz_1e21_V_per_m2": 1.55, "asymmetry": 0.19, "isotope": "17O", "quadrupole_coupling_size_MHz": 0.959, "highest_NQR_line_MHz": 0.286}, "O8": {"Vzz_1e21_V_per_m2": -4.5, "asymmetry": 0.75, "isotope": "17O", "quadrupole_coupling_size_MHz": 2.79, "highest_NQR_line_MHz": 0.769}, "O9": {"Vzz_1e21_V_per_m2": -3.95, "asymmetry": 0.77, "isotope": "17O", "quadrupole_coupling_size_MHz": 2.45, "highest_NQR_line_MHz": 0.672}, "O10": {"Vzz_1e21_V_per_m2": 5.11, "asymmetry": 0.48, "isotope": "17O", "quadrupole_coupling_size_MHz": 3.17, "highest_NQR_line_MHz": 0.912}, "O11": {"Vzz_1e21_V_per_m2": 6.19, "asymmetry": 0.9, "isotope": "17O", "quadrupole_coupling_size_MHz": 3.83, "highest_NQR_line_MHz": 1.03}, "O12": {"Vzz_1e21_V_per_m2": -1.17, "asymmetry": 0.92, "isotope": "17O", "quadrupole_coupling_size_MHz": 0.725, "highest_NQR_line_MHz": 0.194}}}, "ground_state": {"method": "r²SCAN", "program": "dft", "energy_above_hull_meV_per_atom": 40, "magnetic_order": "none"}, "notes_on_the_results": {"notes": ["By Löwdin's projections, In2's p orbital along the axis of Vzz holds 0.37 electrons, and the two across it 0.39 each on average; In3's p orbital along the axis of Vzz holds 0.37 electrons, and the two across it 0.40 each on average; In4's p orbital along the axis of Vzz holds 0.37 electrons, and the two across it 0.39 each on average. These counts move charge from anions to cations, so they compare only between sites with like neighbours, and to about 0.03 electron. In our tests an imbalance of under 0.2 electron followed the gradient poorly.", "Where the asymmetry is near 1, Vzz's sign and axis say little."]}, "run_times": {"this_property": ["r²SCAN single point with electric field gradients (19 atoms, 200 k-points): 16 s on 16 vCPUs (AMD EPYC).", "r²SCAN single point (19 atoms, 200 k-points): 26 s on 16 vCPUs (AMD EPYC).", "Together these used 11 vCPU-minutes."]}}